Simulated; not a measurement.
{"conductor": "Ag (fcc)", "space_group": "Fm-3m (225)", "shape": "a free-standing wire along [110]", "atoms_in_the_bare_cut's_repeat": "Ag4", "nominal_diameter_nm_at_r²SCAN's_lattice": 0.55, "series": ["The wires of Ag (fcc) along [110]"], "about": "The ballistic conductance counts the channels that are open along the current, with the atoms at rest. It's the most that this perfect periodic structure could pass, with ideal contacts, and isn't a resistivity: a real line conducts far less once it's longer than a mean free path, and roughness can scatter its surface's states most.", "method": "Plane-wave PAW DFT in VASP, in r²SCAN, PBEsol, RPBE and PBEsol+SOC, at 450 eV, with the datasets Ag, about 11 Å of vacuum and no dipole correction. The structure is r²SCAN's, and in PBEsol and RPBE it's scaled evenly to that method's own bulk volume, without being relaxed again. PBEsol+SOC adds spin–orbit coupling to PBEsol's converged potential, without further self-consistency. The self-consistent run, which gives the work function, has a Gaussian smearing of 0.06 eV, and k-points that span 60 Å or more. In its fixed potential we took the bands and their slopes at 58 k-points in r²SCAN, on a mesh that is 10 times as fine near the Fermi level. Our own script then continued each level linearly across its cell of that mesh, found the chemical potential at 300 K, and averaged the number of open channels over the electrons' energies. The bulk's values are calculated likewise, along the same direction. The nominal diameter and cross-section are those of a cylinder that holds the conductor's atoms at the bulk's mean volume for an atom. The excess energy is at 0 K, over as much of the bulk crystal as its atoms make. 1 fΩ m² is 10⁻¹⁵ Ω m², and one quantum is 77.5 µS.", "structure_found_by": "Of the round cuts of about this diameter through the crystal, we took the one that breaks the fewest bonds for its girth, by a count of bonds and not by DFT. It keeps r²SCAN's bulk lattice along its axis, in the shortest repeat. PBEsol relaxed all its atoms, both as cut and from a shaken start with no symmetry. The shaken one ended no lower, to within 4 meV, so r²SCAN then relaxed the other. Longer repeats and other packings weren't searched, so it needn't be the lowest form, and a real wire might reconstruct or break up. r²SCAN's relaxation has 0.1 eV of smearing, and k-points that span 40 Å or more. With those it also tried a start with parallel moments and one with mixed signs. No moment of 0.1 μB stayed that lowers the cell by 3 meV, so the final runs start with no spin. r²SCAN was also searched again with its final run's settings, from parallel and mixed moments, and the lowest settled state is taken if it's over 3 meV lower, in that method alone and with no further relaxation.", "tests": "Our sums gave free electrons' exact conductance within 1% in one, two and three dimensions, but they can miscount at a node or a small gap, usually upwards, unless the mesh there is very fine. Several metals' bulk conductances are within about 1% of those that a second code, our DFT code, gave by another method, and CoSi's and CuAl2's within 3%. A finer mesh moved most tested bulks' by at most about 1%. In six wires, of Cu, Ru, Mo, NiAl, CoSi and NbAs, a cutoff of 600 eV, 5 Å more vacuum or denser k-points in the self-consistent run moved r²SCAN's conductance by at most 1.3%, its excess energy by 0.2% and its work function by 0.09 eV (2%). Two other settings matter more. ", "lab_check": "The conductance hasn't been checked against measurements. The work functions missed our check, on 24 clean faces of ten elements, in films of 1.5 nm or more, against Derry, Kern and Worth's recommended values (as arXiv:1902.07811 quotes them). On average r²SCAN's were 0.28 eV (5.9%) off, PBEsol's 0.20 eV (4.2%) and RPBE's 0.41 eV (8.7%), mostly too low, where our mark was 5%. Their changes between faces were 38 to 43% off, against a mark of 35%, though about 89% had the right sign.", "results": {"r²SCAN": {"ballistic_conductance_along": {"[110]": {"in_quanta_of_2e2_over_h": 3.0, "per_area_of_the_cross_section_per_fOhm_m2": 0.976, "the_bulk's_per_fOhm_m2": 0.907, "over_the_bulk's": 1.08, "quanta_with_the_chemical_potential_shifted_by_eV": {"-0.2": 2.97, "-0.1": 3.0, "+0.1": 3.0, "+0.2": 3.04}, "conductivity_over_the_bulk's_if_all_states_had_one_lifetime": 1.05}}, "density_of_states_at_the_chemical_potential_per_eV_and_atom_of_the_conductor": 0.251, "the_bulk's_density_of_states": 0.258, "work_function_eV": 4.33, "excess_energy_eV_per_atom": 0.836, "excess_energy_per_nominal_surface_J_m2": 1.07}, "PBEsol": {"lengths_scaled_by": 0.9872, "ballistic_conductance_along": {"[110]": {"in_quanta_of_2e2_over_h": 3.0, "per_area_of_the_cross_section_per_fOhm_m2": 1.0, "the_bulk's_per_fOhm_m2": 0.925, "over_the_bulk's": 1.08, "quanta_with_the_chemical_potential_shifted_by_eV": {"-0.2": 2.97, "-0.1": 3.0, "+0.1": 3.0, "+0.2": 3.04}, "conductivity_over_the_bulk's_if_all_states_had_one_lifetime": 1.06}}, "density_of_states_at_the_chemical_potential_per_eV_and_atom_of_the_conductor": 0.26, "the_bulk's_density_of_states": 0.262, "work_function_eV": 4.46, "excess_energy_eV_per_atom": 0.887, "excess_energy_per_nominal_surface_J_m2": 1.16}, "RPBE": {"lengths_scaled_by": 1.0253, "ballistic_conductance_along": {"[110]": {"in_quanta_of_2e2_over_h": 3.0, "per_area_of_the_cross_section_per_fOhm_m2": 0.928, "the_bulk's_per_fOhm_m2": 0.867, "over_the_bulk's": 1.07, "quanta_with_the_chemical_potential_shifted_by_eV": {"-0.2": 3.0, "-0.1": 3.0, "+0.1": 3.0, "+0.2": 3.04}, "conductivity_over_the_bulk's_if_all_states_had_one_lifetime": 1.04}}, "density_of_states_at_the_chemical_potential_per_eV_and_atom_of_the_conductor": 0.275, "the_bulk's_density_of_states": 0.284, "work_function_eV": 4.2, "excess_energy_eV_per_atom": 0.523, "excess_energy_per_nominal_surface_J_m2": 0.63}, "PBEsol+SOC": {"lengths_scaled_by": 0.9872, "ballistic_conductance_along": {"[110]": {"in_quanta_of_2e2_over_h": 3.0, "per_area_of_the_cross_section_per_fOhm_m2": 1.0, "the_bulk's_per_fOhm_m2": 0.925, "over_the_bulk's": 1.08, "quanta_with_the_chemical_potential_shifted_by_eV": {"-0.2": 3.0, "-0.1": 3.0, "+0.1": 3.0, "+0.2": 3.0}, "conductivity_over_the_bulk's_if_all_states_had_one_lifetime": 1.06}}, "density_of_states_at_the_chemical_potential_per_eV_and_atom_of_the_conductor": 0.261, "the_bulk's_density_of_states": 0.263}}, "agreement_on_the_conductance_per_area": {"[110]": {"range_across_methods_as_percent_of_their_mean": 7, "it_is": "above the bulk's in every method"}}, "inside_the_wire": {"about": "In r²SCAN. The shares of the conductance along [110] weigh each state by its projections on the atoms' spheres, which favour d orbitals.", "a_bond_joins_atoms_of_the_ideal_cut_within_A": 3.48, "percent_of_the_bulk's_bonds_lost": 46, "mean_change_in_a_bond's_length_percent": -1.1, "widest_distance_across_between_nuclei_A": 3.4, "percent_of_atoms_that_lost_a_bond": 100, "percent_of_the_conductance_on_those": 100}, "structure_in_r²SCAN": {"repeat_A": [[2.9027, 0.0, 0.0]], "currents'_directions": {"[110]": [1.0, 0.0, 0.0]}, "atoms_A": [["Ag", 0.0, 4.739, 5.171], ["Ag", 1.451, 2.38, 5.556], ["Ag", 1.451, 5.17, 7.521], ["Ag", 0.0, 2.811, 7.906]]}, "run_times": ["r²SCAN relaxation of a bulk crystal, in VASP (1 atoms): 16 s on 16 vCPUs (Intel Xeon).", "r²SCAN bands of a bulk crystal, in VASP (1 atoms): 154 s on 16 vCPUs (AMD EPYC).", "PBEsol relaxation of a bulk crystal, in VASP, 2 runs (1 atoms): 5 to 8 s each on 16 vCPUs (Intel Xeon).", "PBEsol bands of a bulk crystal, in VASP (1 atoms): 69 s on 16 vCPUs (AMD EPYC).", "RPBE relaxation of a bulk crystal, in VASP, 2 runs (1 atoms): 6 to 12 s each on 16 vCPUs (Intel Xeon).", "RPBE bands of a bulk crystal, in VASP (1 atoms): 113 s on 16 vCPUs (Intel Xeon).", "PBEsol bands with spin–orbit coupling of a bulk crystal, in VASP (1 atoms): 325 s on 16 vCPUs (Intel Xeon).", "PBEsol relaxation of a wire, in VASP, 2 runs (4 atoms): 35 to 49 s each on 16 vCPUs (AMD EPYC).", "r²SCAN relaxation of a wire, in VASP (4 atoms): 110 s on 16 vCPUs (AMD EPYC).", "r²SCAN single point of a wire, in VASP, 4 runs (4 atoms): 52 to 196 s each on 16 vCPUs (AMD EPYC, Intel Xeon).", "r²SCAN bands of a wire, in VASP (4 atoms): 183 s on 16 vCPUs (Intel Xeon).", "r²SCAN single point of a bulk crystal, in VASP (1 atoms): 159 s on 16 vCPUs (AMD EPYC).", "PBEsol bands of a wire, in VASP (4 atoms): 101 s on 16 vCPUs (Intel Xeon).", "PBEsol single point of a bulk crystal, in VASP (1 atoms): 32 s on 16 vCPUs (AMD EPYC).", "RPBE bands of a wire, in VASP (4 atoms): 116 s on 16 vCPUs (Intel Xeon).", "RPBE single point of a bulk crystal, in VASP (1 atoms): 54 s on 16 vCPUs (Intel Xeon).", "PBEsol bands with spin–orbit coupling of a wire, in VASP (4 atoms): 341 s on 16 vCPUs (AMD EPYC)."]}